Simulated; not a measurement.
{"series": "SnSSe (Se–Sn–S from the bottom) on one layer, parallel, on a common lattice", "what_changes": "the lower layer", "about": "These values are gathered from the members' own records, and the series may have further members that aren't given here. A pair of members is compared in the methods that have both. The methods disagree on it if two put it in opposite orders, each by more than any stated margin, and it's otherwise too close to tell if one is within that margin. Signs are counted likewise. A percentage is null where the mean size is within the margin. Agreement between methods doesn't show that they're right.", "quantities": [{"quantity": "the size of the change in the potential's step between the two hollow stackings, in mV", "methods_and_checks": ["Plane-wave PAW DFT in VASP, for free-standing layers with static nuclei, each in its method's own structure. Any values in HSE06 or the RPA are instead single points on the r²SCAN+rVV10 structures. Each layer's type of structure is assumed, and it may never have been made in that form. r²SCAN+rVV10's steps are 10% off measured ones in bilayers and 20% in thicker stacks, for BN and dichalcogenides. It puts MoS₂'s above those of WS₂, MoSe₂ and WSe₂, where the one study of all four puts it lowest. Barriers, binding energies and gaps weren't checked against measurements, and the one wall's width that was is 51% too large. "], "members": [{"member": "GaSe", "r²SCAN+rVV10": 44.6, "LDA": 79.1, "HSE06-D3(BJ)": 39.2}, {"member": "HfSe₂", "r²SCAN+rVV10": 59.7, "LDA": 93.5, "HSE06-D3(BJ)": 50.0}, {"member": "PtSe₂", "r²SCAN+rVV10": 95.6, "LDA": 132.1, "HSE06-D3(BJ)": 92.4}, {"member": "SnSe₂", "r²SCAN+rVV10": 0.6, "LDA": 3.8, "HSE06-D3(BJ)": 0.5}, {"member": "SnS₂", "r²SCAN+rVV10": 41.5, "LDA": 87.8, "HSE06-D3(BJ)": 29.3}, {"member": "ZrSe₂", "note": "In rev-vdW-DF2 with spin–orbit coupling and LDA a gap is under 0.15 eV, or closed. So small a gap is rough, since the k-mesh and the smearing can move it by a few hundredths of an eV or more. Its own record lists a doubt.", "r²SCAN+rVV10": 71.5, "LDA": 108.6, "HSE06-D3(BJ)": 60.9}, {"member": "ZrS₂", "r²SCAN+rVV10": 49.9, "LDA": 88.8}]}, {"quantity": "the barrier to sliding out of the lower hollow, in meV per cell"}, {"quantity": "the binding energy, in meV/Å²"}, {"quantity": "the spacing in the lower hollow, in Å", "methods_and_checks": ["Plane-wave PAW DFT in VASP, for free-standing layers with static nuclei, each in its method's own structure. Any values in HSE06 or the RPA are instead single points on the r²SCAN+rVV10 structures. Each layer's type of structure is assumed, and it may never have been made in that form. r²SCAN+rVV10's steps are 10% off measured ones in bilayers and 20% in thicker stacks, for BN and dichalcogenides. It puts MoS₂'s above those of WS₂, MoSe₂ and WSe₂, where the one study of all four puts it lowest. Barriers, binding energies and gaps weren't checked against measurements, and the one wall's width that was is 51% too large. "], "members": [{"member": "GaSe", "r²SCAN+rVV10": 3.265, "LDA": 3.03}, {"member": "HfSe₂", "r²SCAN+rVV10": 3.149, "LDA": 2.876}, {"member": "PtSe₂", "r²SCAN+rVV10": 3.073, "LDA": 2.739}, {"member": "SnSSe (S–Sn–Se from the bottom)", "r²SCAN+rVV10": 3.189, "LDA": 2.845}, {"member": "SnSe₂", "r²SCAN+rVV10": 3.152, "LDA": 2.784}, {"member": "SnS₂", "r²SCAN+rVV10": 3.123, "LDA": 2.796}, {"member": "ZrSe₂", "note": "In rev-vdW-DF2 with spin–orbit coupling and LDA a gap is under 0.15 eV, or closed. So small a gap is rough, since the k-mesh and the smearing can move it by a few hundredths of an eV or more. Its own record lists a doubt.", "r²SCAN+rVV10": 3.111, "LDA": 2.82}, {"member": "ZrS₂", "r²SCAN+rVV10": 3.098, "LDA": 2.844}], "agreement": {"margin": 0.005, "all methods": {"on_each_member's_sign": {"agree": 8, "disagree": 0}, "on_each_pair's_order": {"agree": 19, "disagree": 7, "too_close_to_tell": 2}}, "LDA against r²SCAN+rVV10": {"on_each_member's_sign": {"agree": 8, "disagree": 0}, "on_each_pair's_order": {"agree": 19, "disagree": 7, "too_close_to_tell": 2}, "mean_difference": -0.303, "mean_absolute_difference_as_percent_of_the_mean_size": 9.6, "mean_absolute_difference_in_changes_between_members_as_percent_of_their_mean_size": 82.1}}}, {"quantity": "the gap in the hollow that is lower in r²SCAN+rVV10, in eV", "methods_and_checks": ["Plane-wave PAW DFT in VASP, for free-standing layers with static nuclei, each in its method's own structure. Any values in HSE06 or the RPA are instead single points on the r²SCAN+rVV10 structures. Each layer's type of structure is assumed, and it may never have been made in that form. r²SCAN+rVV10's steps are 10% off measured ones in bilayers and 20% in thicker stacks, for BN and dichalcogenides. It puts MoS₂'s above those of WS₂, MoSe₂ and WSe₂, where the one study of all four puts it lowest. Barriers, binding energies and gaps weren't checked against measurements, and the one wall's width that was is 51% too large. "], "members": [{"member": "GaSe", "r²SCAN+rVV10": 0.929, "LDA": 0.625, "HSE06": 1.37}, {"member": "HfSe₂", "r²SCAN+rVV10": 0.753, "LDA": 0.2, "HSE06": 1.123}, {"member": "PtSe₂", "r²SCAN+rVV10": 0.813, "LDA": 0.337, "HSE06": 1.212}, {"member": "SnSSe (S–Sn–Se from the bottom)", "r²SCAN+rVV10": 1.219, "LDA": 0.731, "HSE06": 1.633}, {"member": "SnSe₂", "r²SCAN+rVV10": 1.016, "LDA": 0.571, "HSE06": 1.393}, {"member": "SnS₂", "r²SCAN+rVV10": 1.083, "LDA": 0.692, "HSE06": 1.502}, {"member": "ZrSe₂", "note": "In rev-vdW-DF2 with spin–orbit coupling and LDA a gap is under 0.15 eV, or closed. So small a gap is rough, since the k-mesh and the smearing can move it by a few hundredths of an eV or more. Its own record lists a doubt.", "r²SCAN+rVV10": 0.659, "LDA": 0.127, "HSE06": 1.016}, {"member": "ZrS₂", "r²SCAN+rVV10": 1.011, "LDA": 0.455, "HSE06": 1.405}]}]}